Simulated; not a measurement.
{"material": "amorphous Ho₀.₇Si₀.₃O₁.₆₅ on 4H-SiC", "family": "amorphous insulators on GaN and silicon carbide", "design": {"channel": "4H-SiC", "host": "Ho", "guest": "Si", "share": 0.3, "nitrogen": 0}, "what": "one periodic stack of amorphous Ho₀.₇Si₀.₃O₁.₆₅ and 4H-SiC(0001), with two interfaces", "formula": "Ho26C120H24O73Si131", "method": "Quenched from the melt with the learned potential PET-MAD, and partly relaxed in r²SCAN (our DFT code) with the channel's inner planes held. The barriers use this stack's line-up, HSE06 edges for the channel, and dielectric-dependent PBE0 edges for the vibrating glass. The channel is two mirrored halves, whose backs are capped with hydrogen and face each other across a gap.", "check_against_measurements": {"summary": "Barriers for holes were compared with 18 photoemission values from three groups, mostly of simple oxides on GaN. A change of insulator within one group's values was 0.63 eV off, against 1.03 eV for predicting no change, but among the metal oxides alone it was hardly better than predicting no change. Barriers for electrons failed the same check (1.6 eV off, no better than no change), and oxynitrides, the interface's own dipole and the other properties are unchecked.", "properties": {"barrier for holes": {"bar": "missed, with an error in a change of 0.63 eV, where 0.5 was allowed and predicting no change gives 1.03", "least_change_taken_as_resolved": "0.65 eV"}}, "failed": {"barrier for electrons": "an error in a change of 1.63 eV, against a bar of 0.50 and 1.60 for predicting no change"}}, "known_limit": "Against 12 measured cases on GaN and SiC, ten of this method's conduction edges were within about 0.8 eV, as often high as low. MgO's was about 3 eV too low, and that of an oxide of Al and Ti 1.5 eV too high. So a change in the barrier for electrons between insulators was no better than predicting none. Where our DFT code holds a lanthanide's 4f shell in the core, it uses pslibrary's PAW files with an added f projector. That projector was set by agreement with VASP, so a repeat in VASP isn't wholly independent.", "caveats": ["The learned potential treated Ho as Y. DFT has Ho with its 4f shell in the core, so the edges leave out any 4f levels.", "By our own rule, a cell is partly crystallised if its cations' strongest Bragg peak is over half a perfect crystal's. Glassy ones have 0.15 to 0.4 of it, and some lie between.", "The hybrid's gaps of these glasses can miss those of real films by about 2 eV either way. Silica's is 9.9 eV against a measured 8.9 (Afanas'ev and Stesmans, 2000), and MgO's barriers on GaN are 2.3 eV for holes and 0.1 for electrons, against a measured 1.2 and 2.8 (Supardan and colleagues, 2019)."], "quench_ps": 13.8, "partly_crystallised": false, "strongest_bragg_peak_of_the_cations": 0.474, "barriers_ev": {"electrons": 0.792, "holes": 2.437}, "r2scan_gap_at_one_k_point_ev": 1.13, "largest_force_left_ev_angstrom": 0.12, "structure_from_learned_potential": {"lattice_angstrom": [[9.228, 5.328, 0.0], [-9.228, 5.328, 0.0], [0.0, 0.0, 45.527]], "sites_fractional": [["Si", 0.0006, 0.5051, 0.6025], ["Si", 0.1683, 0.8426, 0.601], ["Si", 0.0058, 0.0054, 0.6039], ["Si", 0.1641, 0.338, 0.6031], ["Si", 0.3353, 0.6763, 0.6028], ["Si", 0.3329, 0.1666, 0.6002], ["Si", 0.4987, 0.5033, 0.6029], ["Si", 0.668, 0.841, 0.602], ["Si", 0.4979, 0.005, 0.6022], ["Si", 0.6675, 0.336, 0.604], ["Si", 0.8321, 0.671, 0.6016], ["Si", 0.8318, 0.1694, 0.6023], ["C", 0.1668, 0.6724, 0.5888], ["C", 0.3337, 0.0033, 0.5865], ["C", 0.1673, 0.1719, 0.5887], ["C", 0.3329, 0.5045, 0.5893], ["C", 0.5013, 0.8392, 0.588], ["C", 0.5006, 0.337, 0.5893], ["C", 0.6642, 0.6697, 0.5888], ["C", 0.8382, 0.005, 0.5891], ["C", 0.6667, 0.1707, 0.5884], ["C", 0.8327, 0.503, 0.5889], ["C", 0.999, 0.8377, 0.588], ["C", 0.9989, 0.337, 0.5886], ["Si", 0.1667, 0.6676, 0.547], ["Si", 0.3335, 0.0003, 0.5459], ["Si", 0.1662, 0.1674, 0.5469], ["Si", 0.3333, 0.5007, 0.5473], ["Si", 0.5001, 0.8343, 0.5468], ["Si", 0.5004, 0.3341, 0.547], ["Si", 0.6657, 0.6669, 0.5469], ["Si", 0.8346, 0.0009, 0.5472], ["Si", 0.6667, 0.1676, 0.547], ["Si", 0.8331, 0.5, 0.5471], ["Si", 0.9996, 0.8343, 0.5467], ["Si", 0.9997, 0.3339, 0.547], ["C", 0.1667, 0.5, 0.5329], ["C", 0.3333, 0.8333, 0.5329], ["C", 0.1667, 1.0, 0.5329], ["C", 0.3333, 0.3333, 0.5329], ["C", 0.5, 0.6667, 0.5329], ["C", 0.5, 0.1667, 0.5329], ["C", 0.6667, 0.5, 0.5329], ["C", 0.8333, 0.8333, 0.5329], ["C", 0.6667, 1.0, 0.5329], ["C", 0.8333, 0.3333, 0.5329], ["C", 0.0, 0.6667, 0.5329], ["C", 0.0, 0.1667, 0.5329], ["Si", 0.1667, 0.5, 0.4913], ["Si", 0.3333, 0.8333, 0.4913], ["Si", 0.1667, 1.0, 0.4913], ["Si", 0.3333, 0.3333, 0.4913], ["Si", 0.5, 0.6667, 0.4913], ["Si", 0.5, 0.1667, 0.4913], ["Si", 0.6667, 0.5, 0.4913], ["Si", 0.8333, 0.8333, 0.4913], ["Si", 0.6667, 1.0, 0.4913], ["Si", 0.8333, 0.3333, 0.4913], ["Si", 0.0, 0.6667, 0.4913], ["Si", 0.0, 0.1667, 0.4913], ["C", 0.1667, 0.6667, 0.4775], ["C", 0.3333, 0.0, 0.4775], ["C", 0.1667, 0.1667, 0.4775], ["C", 0.3333, 0.5, 0.4775], ["C", 0.5, 0.8333, 0.4775], ["C", 0.5, 0.3333, 0.4775], ["C", 0.6667, 0.6667, 0.4775], ["C", 0.8333, 0.0, 0.4775], ["C", 0.6667, 0.1667, 0.4775], ["C", 0.8333, 0.5, 0.4775], ["C", 0.0, 0.8333, 0.4775], ["C", 0.0, 0.3333, 0.4775], ["Si", 0.1667, 0.6667, 0.436], ["Si", 0.3333, 0.0, 0.436], ["Si", 0.1667, 0.1667, 0.436], ["Si", 0.3333, 0.5, 0.436], ["Si", 0.5, 0.8333, 0.436], ["Si", 0.5, 0.3333, 0.436], ["Si", 0.6667, 0.6667, 0.436], ["Si", 0.8333, 0.0, 0.436], ["Si", 0.6667, 0.1667, 0.436], ["Si", 0.8333, 0.5, 0.436], ["Si", 0.0, 0.8333, 0.436], ["Si", 0.0, 0.3333, 0.436], ["C", 1.0, 0.5, 0.4223], ["C", 0.1667, 0.8333, 0.4223], ["C", 0.0, 0.0, 0.4223], ["C", 0.1667, 0.3333, 0.4223], ["C", 0.3333, 0.6667, 0.4223], ["C", 0.3333, 0.1667, 0.4223], ["C", 0.5, 0.5, 0.4223], ["C", 0.6667, 0.8333, 0.4223], ["C", 0.5, 1.0, 0.4223], ["C", 0.6667, 0.3333, 0.4223], ["C", 0.8333, 0.6667, 0.4223], ["C", 0.8333, 0.1667, 0.4223], ["Si", 1.0, 0.5, 0.3807], ["Si", 0.1667, 0.8333, 0.3807], ["Si", 0.0, 0.0, 0.3807], ["Si", 0.1667, 0.3333, 0.3807], ["Si", 0.3333, 0.6667, 0.3807], ["Si", 0.3333, 0.1667, 0.3807], ["Si", 0.5, 0.5, 0.3807], ["Si", 0.6667, 0.8333, 0.3807], ["Si", 0.5, 1.0, 0.3807], ["Si", 0.6667, 0.3333, 0.3807], ["Si", 0.8333, 0.6667, 0.3807], ["Si", 0.8333, 0.1667, 0.3807], ["C", 0.1667, 0.6667, 0.3669], ["C", 0.3333, 0.0, 0.3669], ["C", 0.1667, 0.1667, 0.3669], ["C", 0.3333, 0.5, 0.3669], ["C", 0.5, 0.8333, 0.3669], ["C", 0.5, 0.3333, 0.3669], ["C", 0.6667, 0.6667, 0.3669], ["C", 0.8333, 0.0, 0.3669], ["C", 0.6667, 0.1667, 0.3669], ["C", 0.8333, 0.5, 0.3669], ["C", 0.0, 0.8333, 0.3669], ["C", 0.0, 0.3333, 0.3669], ["H", 0.1667, 0.6667, 0.3434], ["H", 0.3333, 0.0, 0.3434], ["H", 0.1667, 0.1667, 0.3434], ["H", 0.3333, 0.5, 0.3434], ["H", 0.5, 0.8333, 0.3434], ["H", 0.5, 0.3333, 0.3434], ["H", 0.6667, 0.6667, 0.3434], ["H", 0.8333, 0.0, 0.3434], ["H", 0.6667, 0.1667, 0.3434], ["H", 0.8333, 0.5, 0.3434], ["H", 0.0, 0.8333, 0.3434], ["H", 0.0, 0.3333, 0.3434], ["Si", 0.9997, 0.4997, 0.0035], ["Si", 0.1675, 0.8357, 0.9986], ["Si", 0.0053, 0.0019, 0.9995], ["Si", 0.1634, 0.3311, 0.0001], ["Si", 0.3287, 0.6615, 0.9979], ["Si", 0.3371, 0.1742, 0.0], ["Si", 0.5011, 0.5022, 0.9978], ["Si", 0.6688, 0.8341, 0.008], ["Si", 0.4984, 0.0001, 0.9981], ["Si", 0.6678, 0.3326, 0.0001], ["Si", 0.8391, 0.6657, 0.9995], ["Si", 0.8342, 0.171, 0.0006], ["C", 0.1688, 0.6695, 0.0136], ["C", 0.3347, 0.0018, 0.0128], ["C", 0.1676, 0.1687, 0.0144], ["C", 0.3333, 0.4992, 0.0125], ["C", 0.4981, 0.8314, 0.0123], ["C", 0.5039, 0.3392, 0.0138], ["C", 0.669, 0.6669, 0.0134], ["C", 0.8355, 0.0028, 0.0132], ["C", 0.6646, 0.163, 0.0134], ["C", 0.8333, 0.4988, 0.0152], ["C", 0.002, 0.8342, 0.0137], ["C", 0.9997, 0.3324, 0.0157], ["Si", 0.1672, 0.6675, 0.0552], ["Si", 0.3335, 0.0006, 0.0546], ["Si", 0.1673, 0.1672, 0.0553], ["Si", 0.333, 0.4992, 0.0545], ["Si", 0.4986, 0.8329, 0.0555], ["Si", 0.5004, 0.3346, 0.0549], ["Si", 0.667, 0.6655, 0.0557], ["Si", 0.8347, 0.0014, 0.0559], ["Si", 0.6658, 0.1662, 0.055], ["Si", 0.8332, 0.4998, 0.0558], ["Si", 0.0012, 0.8335, 0.0549], ["Si", 0.9999, 0.3331, 0.0561], ["C", 0.1667, 0.5, 0.069], ["C", 0.3333, 0.8333, 0.069], ["C", 0.1667, 1.0, 0.069], ["C", 0.3333, 0.3333, 0.069], ["C", 0.5, 0.6667, 0.069], ["C", 0.5, 0.1667, 0.069], ["C", 0.6667, 0.5, 0.069], ["C", 0.8333, 0.8333, 0.069], ["C", 0.6667, 1.0, 0.069], ["C", 0.8333, 0.3333, 0.069], ["C", 0.0, 0.6667, 0.069], ["C", 0.0, 0.1667, 0.069], ["Si", 0.1667, 0.5, 0.1106], ["Si", 0.3333, 0.8333, 0.1106], ["Si", 0.1667, 1.0, 0.1106], ["Si", 0.3333, 0.3333, 0.1106], ["Si", 0.5, 0.6667, 0.1106], ["Si", 0.5, 0.1667, 0.1106], ["Si", 0.6667, 0.5, 0.1106], ["Si", 0.8333, 0.8333, 0.1106], ["Si", 0.6667, 1.0, 0.1106], ["Si", 0.8333, 0.3333, 0.1106], ["Si", 0.0, 0.6667, 0.1106], ["Si", 0.0, 0.1667, 0.1106], ["C", 0.1667, 0.6667, 0.1245], ["C", 0.3333, 0.0, 0.1245], ["C", 0.1667, 0.1667, 0.1245], ["C", 0.3333, 0.5, 0.1245], ["C", 0.5, 0.8333, 0.1245], ["C", 0.5, 0.3333, 0.1245], ["C", 0.6667, 0.6667, 0.1245], ["C", 0.8333, 0.0, 0.1245], ["C", 0.6667, 0.1667, 0.1245], ["C", 0.8333, 0.5, 0.1245], ["C", 0.0, 0.8333, 0.1245], ["C", 0.0, 0.3333, 0.1245], ["Si", 0.1667, 0.6667, 0.1659], ["Si", 0.3333, 0.0, 0.1659], ["Si", 0.1667, 0.1667, 0.1659], ["Si", 0.3333, 0.5, 0.1659], ["Si", 0.5, 0.8333, 0.1659], ["Si", 0.5, 0.3333, 0.1659], ["Si", 0.6667, 0.6667, 0.1659], ["Si", 0.8333, 0.0, 0.1659], ["Si", 0.6667, 0.1667, 0.1659], ["Si", 0.8333, 0.5, 0.1659], ["Si", 0.0, 0.8333, 0.1659], ["Si", 0.0, 0.3333, 0.1659], ["C", 1.0, 0.5, 0.1796], ["C", 0.1667, 0.8333, 0.1796], ["C", 0.0, 0.0, 0.1796], ["C", 0.1667, 0.3333, 0.1796], ["C", 0.3333, 0.6667, 0.1796], ["C", 0.3333, 0.1667, 0.1796], ["C", 0.5, 0.5, 0.1796], ["C", 0.6667, 0.8333, 0.1796], ["C", 0.5, 1.0, 0.1796], ["C", 0.6667, 0.3333, 0.1796], ["C", 0.8333, 0.6667, 0.1796], ["C", 0.8333, 0.1667, 0.1796], ["Si", 1.0, 0.5, 0.2212], ["Si", 0.1667, 0.8333, 0.2212], ["Si", 0.0, 0.0, 0.2212], ["Si", 0.1667, 0.3333, 0.2212], ["Si", 0.3333, 0.6667, 0.2212], ["Si", 0.3333, 0.1667, 0.2212], ["Si", 0.5, 0.5, 0.2212], ["Si", 0.6667, 0.8333, 0.2212], ["Si", 0.5, 1.0, 0.2212], ["Si", 0.6667, 0.3333, 0.2212], ["Si", 0.8333, 0.6667, 0.2212], ["Si", 0.8333, 0.1667, 0.2212], ["C", 0.1667, 0.6667, 0.2351], ["C", 0.3333, 0.0, 0.2351], ["C", 0.1667, 0.1667, 0.2351], ["C", 0.3333, 0.5, 0.2351], ["C", 0.5, 0.8333, 0.2351], ["C", 0.5, 0.3333, 0.2351], ["C", 0.6667, 0.6667, 0.2351], ["C", 0.8333, 0.0, 0.2351], ["C", 0.6667, 0.1667, 0.2351], ["C", 0.8333, 0.5, 0.2351], ["C", 0.0, 0.8333, 0.2351], ["C", 0.0, 0.3333, 0.2351], ["H", 0.1667, 0.6667, 0.2586], ["H", 0.3333, 0.0, 0.2586], ["H", 0.1667, 0.1667, 0.2586], ["H", 0.3333, 0.5, 0.2586], ["H", 0.5, 0.8333, 0.2586], ["H", 0.5, 0.3333, 0.2586], ["H", 0.6667, 0.6667, 0.2586], ["H", 0.8333, 0.0, 0.2586], ["H", 0.6667, 0.1667, 0.2586], ["H", 0.8333, 0.5, 0.2586], ["H", 0.0, 0.8333, 0.2586], ["H", 0.0, 0.3333, 0.2586], ["O", 0.4925, 0.0363, 0.714], ["O", 0.3585, 0.8039, 0.9138], ["Ho", 0.001, 0.0551, 0.7829], ["Ho", 0.1098, 0.5185, 0.7375], ["O", 0.3538, 0.1385, 0.7469], ["Ho", 0.3645, 0.049, 0.7933], ["O", 0.1358, 0.3308, 0.9641], ["Si", 0.3322, 0.7526, 0.7922], ["O", 0.129, 0.9013, 0.6853], ["O", 0.1245, 0.9288, 0.7883], ["O", 0.8, 0.1687, 0.703], ["Ho", 0.8112, 0.5424, 0.7308], ["O", 0.1764, 0.228, 0.8159], ["O", 0.8252, 0.1655, 0.6383], ["O", 0.3636, 0.4282, 0.7525], ["O", 0.8534, 0.1936, 0.9646], ["O", 0.037, 0.0149, 0.6404], ["O", 0.4958, 0.5014, 0.6406], ["O", 0.5319, 0.9876, 0.8611], ["Ho", 0.1672, 0.9201, 0.7316], ["O", 0.5927, 0.3263, 0.715], ["O", 0.7406, 0.219, 0.8775], ["O", 0.6338, 0.4143, 0.8853], ["O", 0.4592, 0.7204, 0.8013], ["O", 0.0521, 0.0296, 0.8562], ["Ho", 0.9547, 0.3301, 0.6711], ["O", 0.6008, 0.1887, 0.7643], ["Ho", 0.4906, 0.3134, 0.6686], ["Ho", 0.3037, 0.4521, 0.7987], ["Si", 0.2067, 0.4559, 0.8773], ["O", 0.012, 0.009, 0.9647], ["O", 0.0954, 0.287, 0.8689], ["O", 0.8287, 0.6764, 0.6375], ["Ho", 0.1969, 0.2423, 0.7238], ["O", 0.3533, 0.645, 0.7262], ["O", 0.2826, 0.8191, 0.8194], ["O", 0.3227, 0.6597, 0.9622], ["Ho", 0.6413, 0.0134, 0.6676], ["Ho", 0.8851, 0.4479, 0.8742], ["O", 0.3065, 0.5157, 0.8467], ["O", 0.8303, 0.6828, 0.6968], ["O", 0.8295, 0.7611, 0.8658], ["Si", 0.682, 0.0467, 0.8798], ["O", 0.1438, 0.3906, 0.7003], ["Ho", 0.4893, 0.6755, 0.9261], ["Ho", 0.1818, 0.032, 0.9363], ["O", 0.9594, 0.5047, 0.7008], ["O", 0.8748, 0.5078, 0.829], ["Ho", 0.9935, 0.68, 0.6667], ["Si", 0.8776, 0.9234, 0.853], ["Ho", 0.6734, 0.732, 0.7903], ["Si", 0.9943, 0.3365, 0.9511], ["Si", 0.8656, 0.745, 0.9011], ["O", 0.337, 0.6835, 0.6383], ["Ho", 0.502, 0.1909, 0.8702], ["Ho", 0.5546, 0.8766, 0.7358], ["Ho", 0.6913, 0.3992, 0.7994], ["O", 0.3767, 0.8734, 0.7667], ["Si", 0.4495, 0.5638, 0.73], ["O", 0.1676, 0.8668, 0.6366], ["Ho", 0.3125, 0.519, 0.6659], ["O", 0.1442, 0.571, 0.8788], ["O", 0.6284, 0.9972, 0.9143], ["O", 0.4717, 0.5042, 0.6981], ["O", 0.2572, 0.1642, 0.6842], ["O", 0.8423, 0.9023, 0.8183], ["O", 0.3392, 0.1872, 0.9652], ["O", 0.0498, 0.0297, 0.7387], ["O", 0.5163, 0.5251, 0.962], ["O", 0.0044, 0.4852, 0.9673], ["O", 0.3206, 0.4841, 0.9034], ["Ho", 0.8252, 0.2035, 0.7497], ["O", 0.6709, 0.3267, 0.9652], ["O", 0.6597, 0.3357, 0.64], ["O", 0.1556, 0.345, 0.6392], ["O", 0.9063, 0.6131, 0.9067], ["O", 0.6745, 0.854, 0.6376], ["O", 0.7553, 0.9822, 0.7663], ["O", 0.877, 0.4229, 0.7649], ["O", 0.7961, 0.6236, 0.7781], ["O", 0.1929, 0.5927, 0.7855], ["O", 0.5435, 0.5161, 0.8147], ["Si", 0.4706, 0.9707, 0.9265], ["O", 0.7972, 0.9989, 0.8697], ["Ho", 0.1283, 0.6509, 0.9311], ["Ho", 0.6801, 0.7047, 0.6697], ["O", 0.0015, 0.5093, 0.6387], ["O", 0.3249, 0.2511, 0.8657], ["O", 0.0583, 0.6977, 0.7457], ["O", 0.5117, 0.2137, 0.8226], ["O", 0.0099, 0.8886, 0.9088], ["Ho", 0.5243, 0.5265, 0.8631], ["Ho", 0.6781, 0.4823, 0.936], ["Ho", 0.0174, 0.6815, 0.7936], ["O", 0.3257, 0.1474, 0.6365], ["O", 0.7077, 0.6902, 0.9163], ["O", 0.8381, 0.6481, 0.965], ["O", 0.0579, 0.2803, 0.7611], ["O", 0.5976, 0.6827, 0.7452], ["Ho", 0.3713, 0.7603, 0.8608], ["O", 0.1685, 0.8354, 0.9621], ["O", 0.0013, 0.3918, 0.9185], ["O", 0.6034, 0.8304, 0.6939], ["Si", 0.5132, 0.1744, 0.7332], ["Si", 0.1803, 0.0221, 0.6578], ["Si", 0.1673, 0.2003, 0.8516], ["O", 0.4087, 0.0697, 0.9133], ["O", 0.4922, 0.9826, 0.9622], ["O", 0.4908, 0.0094, 0.6374], ["O", 0.5322, 0.7225, 0.8779]]}, "structure_after_r2scan": {"lattice_angstrom": [[9.228, 5.328, 0.0], [-9.228, 5.328, 0.0], [0.0, 0.0, 45.527]], "sites_fractional": [["Si", 0.0001, 0.5021, 0.6019], ["Si", 0.1686, 0.8386, 0.6007], ["Si", 0.0058, 0.002, 0.6036], ["Si", 0.1648, 0.3357, 0.6027], ["Si", 0.335, 0.6725, 0.6029], ["Si", 0.3329, 0.1632, 0.6], ["Si", 0.4986, 0.4996, 0.6026], ["Si", 0.669, 0.837, 0.6021], ["Si", 0.5003, 0.0027, 0.603], ["Si", 0.6674, 0.334, 0.6036], ["Si", 0.8334, 0.6686, 0.6013], ["Si", 0.8312, 0.1658, 0.6018], ["C", 0.1673, 0.6696, 0.5887], ["C", 0.335, 0.0003, 0.5868], ["C", 0.1676, 0.1695, 0.5887], ["C", 0.3334, 0.5021, 0.5892], ["C", 0.5019, 0.8364, 0.5886], ["C", 0.5, 0.3339, 0.589], ["C", 0.6649, 0.6667, 0.5888], ["C", 0.838, 0.0016, 0.589], ["C", 0.6667, 0.1686, 0.5884], ["C", 0.8327, 0.5008, 0.5886], ["C", 0.9999, 0.8353, 0.5878], ["C", 0.9989, 0.3342, 0.5885], ["Si", 0.1668, 0.6673, 0.5469], ["Si", 0.334, 0.9996, 0.5461], ["Si", 0.1662, 0.167, 0.5469], ["Si", 0.3335, 0.5004, 0.5472], ["Si", 0.5002, 0.834, 0.5471], ["Si", 0.5001, 0.3335, 0.547], ["Si", 0.6658, 0.6664, 0.5469], ["Si", 0.8346, 0.0002, 0.5471], ["Si", 0.6665, 0.1671, 0.5471], ["Si", 0.833, 0.4996, 0.547], ["Si", 0.9997, 0.8338, 0.5466], ["Si", 0.9996, 0.3333, 0.5469], ["C", 0.1667, 0.5, 0.5329], ["C", 0.3333, 0.8333, 0.5329], ["C", 0.1667, 1.0, 0.5329], ["C", 0.3333, 0.3333, 0.5329], ["C", 0.5, 0.6667, 0.5329], ["C", 0.5, 0.1667, 0.5329], ["C", 0.6667, 0.5, 0.5329], ["C", 0.8333, 0.8333, 0.5329], ["C", 0.6667, 1.0, 0.5329], ["C", 0.8333, 0.3333, 0.5329], ["C", 0.0, 0.6667, 0.5329], ["C", 0.0, 0.1667, 0.5329], ["Si", 0.1667, 0.5, 0.4913], ["Si", 0.3333, 0.8333, 0.4913], ["Si", 0.1667, 1.0, 0.4913], ["Si", 0.3333, 0.3333, 0.4913], ["Si", 0.5, 0.6667, 0.4913], ["Si", 0.5, 0.1667, 0.4913], ["Si", 0.6667, 0.5, 0.4913], ["Si", 0.8333, 0.8333, 0.4913], ["Si", 0.6667, 1.0, 0.4913], ["Si", 0.8333, 0.3333, 0.4913], ["Si", 0.0, 0.6667, 0.4913], ["Si", 0.0, 0.1667, 0.4913], ["C", 0.1667, 0.6667, 0.4775], ["C", 0.3333, 0.0, 0.4775], ["C", 0.1667, 0.1667, 0.4775], ["C", 0.3333, 0.5, 0.4775], ["C", 0.5, 0.8333, 0.4775], ["C", 0.5, 0.3333, 0.4775], ["C", 0.6667, 0.6667, 0.4775], ["C", 0.8333, 0.0, 0.4775], ["C", 0.6667, 0.1667, 0.4775], ["C", 0.8333, 0.5, 0.4775], ["C", 0.0, 0.8333, 0.4775], ["C", 0.0, 0.3333, 0.4775], ["Si", 0.1667, 0.6667, 0.436], ["Si", 0.3333, 0.0, 0.436], ["Si", 0.1667, 0.1667, 0.436], ["Si", 0.3333, 0.5, 0.436], ["Si", 0.5, 0.8333, 0.436], ["Si", 0.5, 0.3333, 0.436], ["Si", 0.6667, 0.6667, 0.436], ["Si", 0.8333, 0.0, 0.436], ["Si", 0.6667, 0.1667, 0.436], ["Si", 0.8333, 0.5, 0.436], ["Si", 0.0, 0.8333, 0.436], ["Si", 0.0, 0.3333, 0.436], ["C", 1.0, 0.5, 0.4223], ["C", 0.1667, 0.8333, 0.4223], ["C", 0.0, 0.0, 0.4223], ["C", 0.1667, 0.3333, 0.4223], ["C", 0.3333, 0.6667, 0.4223], ["C", 0.3333, 0.1667, 0.4223], ["C", 0.5, 0.5, 0.4223], ["C", 0.6667, 0.8333, 0.4223], ["C", 0.5, 1.0, 0.4223], ["C", 0.6667, 0.3333, 0.4223], ["C", 0.8333, 0.6667, 0.4223], ["C", 0.8333, 0.1667, 0.4223], ["Si", 1.0, 0.5, 0.3807], ["Si", 0.1667, 0.8333, 0.3807], ["Si", 0.0, 0.0, 0.3807], ["Si", 0.1667, 0.3333, 0.3807], ["Si", 0.3333, 0.6667, 0.3807], ["Si", 0.3333, 0.1667, 0.3807], ["Si", 0.5, 0.5, 0.3807], ["Si", 0.6667, 0.8333, 0.3807], ["Si", 0.5, 1.0, 0.3807], ["Si", 0.6667, 0.3333, 0.3807], ["Si", 0.8333, 0.6667, 0.3807], ["Si", 0.8333, 0.1667, 0.3807], ["C", 0.1667, 0.6667, 0.3669], ["C", 0.3333, 0.0, 0.3669], ["C", 0.1667, 0.1667, 0.3669], ["C", 0.3333, 0.5, 0.3669], ["C", 0.5, 0.8333, 0.3669], ["C", 0.5, 0.3333, 0.3669], ["C", 0.6667, 0.6667, 0.3669], ["C", 0.8333, 0.0, 0.3669], ["C", 0.6667, 0.1667, 0.3669], ["C", 0.8333, 0.5, 0.3669], ["C", 0.0, 0.8333, 0.3669], ["C", 0.0, 0.3333, 0.3669], ["H", 0.1667, 0.6667, 0.3434], ["H", 0.3333, 0.0, 0.3434], ["H", 0.1667, 0.1667, 0.3434], ["H", 0.3333, 0.5, 0.3434], ["H", 0.5, 0.8333, 0.3434], ["H", 0.5, 0.3333, 0.3434], ["H", 0.6667, 0.6667, 0.3434], ["H", 0.8333, 0.0, 0.3434], ["H", 0.6667, 0.1667, 0.3434], ["H", 0.8333, 0.5, 0.3434], ["H", 0.0, 0.8333, 0.3434], ["H", 0.0, 0.3333, 0.3434], ["Si", 0.9974, 0.4971, 0.0031], ["Si", 0.1649, 0.832, 0.9982], ["Si", 0.003, 0.999, 0.9991], ["Si", 0.1616, 0.3289, 0.9999], ["Si", 0.327, 0.6588, 0.9974], ["Si", 0.3348, 0.1713, 0.9991], ["Si", 0.4991, 0.4997, 0.9974], ["Si", 0.667, 0.8319, 0.0072], ["Si", 0.4965, 0.9976, 0.9976], ["Si", 0.6657, 0.3296, 0.9997], ["Si", 0.836, 0.6626, 0.999], ["Si", 0.8319, 0.168, 0.0005], ["C", 0.1668, 0.6666, 0.0131], ["C", 0.3327, 0.9992, 0.0122], ["C", 0.166, 0.1666, 0.014], ["C", 0.3316, 0.4969, 0.0122], ["C", 0.4963, 0.8294, 0.0118], ["C", 0.5017, 0.3362, 0.0133], ["C", 0.6671, 0.6648, 0.0131], ["C", 0.834, 0.0006, 0.013], ["C", 0.6626, 0.1606, 0.0131], ["C", 0.8316, 0.4966, 0.0148], ["C", 0.9998, 0.8312, 0.0132], ["C", 0.9981, 0.3306, 0.0154], ["Si", 0.1668, 0.667, 0.0549], ["Si", 0.3332, 0.0002, 0.0543], ["Si", 0.167, 0.1669, 0.055], ["Si", 0.3326, 0.4986, 0.0544], ["Si", 0.4985, 0.8325, 0.0554], ["Si", 0.4998, 0.3341, 0.0546], ["Si", 0.6668, 0.6655, 0.0556], ["Si", 0.8343, 0.0007, 0.0558], ["Si", 0.6653, 0.1656, 0.0549], ["Si", 0.833, 0.4995, 0.0555], ["Si", 0.0007, 0.8328, 0.0547], ["Si", 0.9995, 0.3327, 0.056], ["C", 0.1667, 0.5, 0.069], ["C", 0.3333, 0.8333, 0.069], ["C", 0.1667, 1.0, 0.069], ["C", 0.3333, 0.3333, 0.069], ["C", 0.5, 0.6667, 0.069], ["C", 0.5, 0.1667, 0.069], ["C", 0.6667, 0.5, 0.069], ["C", 0.8333, 0.8333, 0.069], ["C", 0.6667, 1.0, 0.069], ["C", 0.8333, 0.3333, 0.069], ["C", 0.0, 0.6667, 0.069], ["C", 0.0, 0.1667, 0.069], ["Si", 0.1667, 0.5, 0.1106], ["Si", 0.3333, 0.8333, 0.1106], ["Si", 0.1667, 1.0, 0.1106], ["Si", 0.3333, 0.3333, 0.1106], ["Si", 0.5, 0.6667, 0.1106], ["Si", 0.5, 0.1667, 0.1106], ["Si", 0.6667, 0.5, 0.1106], ["Si", 0.8333, 0.8333, 0.1106], ["Si", 0.6667, 1.0, 0.1106], ["Si", 0.8333, 0.3333, 0.1106], ["Si", 0.0, 0.6667, 0.1106], ["Si", 0.0, 0.1667, 0.1106], ["C", 0.1667, 0.6667, 0.1245], ["C", 0.3333, 0.0, 0.1245], ["C", 0.1667, 0.1667, 0.1245], ["C", 0.3333, 0.5, 0.1245], ["C", 0.5, 0.8333, 0.1245], ["C", 0.5, 0.3333, 0.1245], ["C", 0.6667, 0.6667, 0.1245], ["C", 0.8333, 0.0, 0.1245], ["C", 0.6667, 0.1667, 0.1245], ["C", 0.8333, 0.5, 0.1245], ["C", 0.0, 0.8333, 0.1245], ["C", 0.0, 0.3333, 0.1245], ["Si", 0.1667, 0.6667, 0.1659], ["Si", 0.3333, 0.0, 0.1659], ["Si", 0.1667, 0.1667, 0.1659], ["Si", 0.3333, 0.5, 0.1659], ["Si", 0.5, 0.8333, 0.1659], ["Si", 0.5, 0.3333, 0.1659], ["Si", 0.6667, 0.6667, 0.1659], ["Si", 0.8333, 0.0, 0.1659], ["Si", 0.6667, 0.1667, 0.1659], ["Si", 0.8333, 0.5, 0.1659], ["Si", 0.0, 0.8333, 0.1659], ["Si", 0.0, 0.3333, 0.1659], ["C", 1.0, 0.5, 0.1796], ["C", 0.1667, 0.8333, 0.1796], ["C", 0.0, 0.0, 0.1796], ["C", 0.1667, 0.3333, 0.1796], ["C", 0.3333, 0.6667, 0.1796], ["C", 0.3333, 0.1667, 0.1796], ["C", 0.5, 0.5, 0.1796], ["C", 0.6667, 0.8333, 0.1796], ["C", 0.5, 1.0, 0.1796], ["C", 0.6667, 0.3333, 0.1796], ["C", 0.8333, 0.6667, 0.1796], ["C", 0.8333, 0.1667, 0.1796], ["Si", 1.0, 0.5, 0.2212], ["Si", 0.1667, 0.8333, 0.2212], ["Si", 0.0, 0.0, 0.2212], ["Si", 0.1667, 0.3333, 0.2212], ["Si", 0.3333, 0.6667, 0.2212], ["Si", 0.3333, 0.1667, 0.2212], ["Si", 0.5, 0.5, 0.2212], ["Si", 0.6667, 0.8333, 0.2212], ["Si", 0.5, 1.0, 0.2212], ["Si", 0.6667, 0.3333, 0.2212], ["Si", 0.8333, 0.6667, 0.2212], ["Si", 0.8333, 0.1667, 0.2212], ["C", 0.1667, 0.6667, 0.2351], ["C", 0.3333, 0.0, 0.2351], ["C", 0.1667, 0.1667, 0.2351], ["C", 0.3333, 0.5, 0.2351], ["C", 0.5, 0.8333, 0.2351], ["C", 0.5, 0.3333, 0.2351], ["C", 0.6667, 0.6667, 0.2351], ["C", 0.8333, 0.0, 0.2351], ["C", 0.6667, 0.1667, 0.2351], ["C", 0.8333, 0.5, 0.2351], ["C", 0.0, 0.8333, 0.2351], ["C", 0.0, 0.3333, 0.2351], ["H", 0.1667, 0.6667, 0.2586], ["H", 0.3333, 0.0, 0.2586], ["H", 0.1667, 0.1667, 0.2586], ["H", 0.3333, 0.5, 0.2586], ["H", 0.5, 0.8333, 0.2586], ["H", 0.5, 0.3333, 0.2586], ["H", 0.6667, 0.6667, 0.2586], ["H", 0.8333, 0.0, 0.2586], ["H", 0.6667, 0.1667, 0.2586], ["H", 0.8333, 0.5, 0.2586], ["H", 0.0, 0.8333, 0.2586], ["H", 0.0, 0.3333, 0.2586], ["O", 0.5394, 0.0282, 0.7167], ["O", 0.3522, 0.795, 0.9132], ["Ho", 0.9902, 0.0407, 0.7812], ["Ho", 0.093, 0.4827, 0.7377], ["O", 0.3464, 0.0966, 0.7432], ["Ho", 0.3622, 0.0276, 0.7915], ["O", 0.1333, 0.3285, 0.9638], ["Si", 0.327, 0.7304, 0.7896], ["O", 0.1288, 0.8882, 0.6857], ["O", 0.1191, 0.9082, 0.7867], ["O", 0.8244, 0.1563, 0.6992], ["Ho", 0.807, 0.5191, 0.73], ["O", 0.1654, 0.219, 0.8144], ["O", 0.8242, 0.158, 0.6377], ["O", 0.3497, 0.3877, 0.7521], ["O", 0.8498, 0.1882, 0.9644], ["O", 0.0365, 0.007, 0.6402], ["O", 0.4948, 0.4944, 0.6405], ["O", 0.5237, 0.9777, 0.86], ["Ho", 0.1457, 0.8901, 0.7326], ["O", 0.59, 0.3004, 0.7143], ["O", 0.7345, 0.2082, 0.8759], ["O", 0.6311, 0.4046, 0.884], ["O", 0.4602, 0.7013, 0.7938], ["O", 0.0456, 0.0206, 0.8547], ["Ho", 0.9629, 0.3245, 0.6685], ["O", 0.5894, 0.17, 0.7658], ["Ho", 0.4868, 0.3, 0.6682], ["Ho", 0.3126, 0.4426, 0.7988], ["Si", 0.2038, 0.4483, 0.8763], ["O", 0.0098, 0.0038, 0.9643], ["O", 0.0923, 0.2803, 0.8677], ["O", 0.8326, 0.6734, 0.6373], ["Ho", 0.1788, 0.2173, 0.7214], ["O", 0.3477, 0.6099, 0.7277], ["O", 0.2903, 0.8033, 0.8177], ["O", 0.3198, 0.6544, 0.9615], ["Ho", 0.6493, 0.999, 0.6679], ["Ho", 0.8794, 0.4354, 0.8744], ["O", 0.3039, 0.5119, 0.8458], ["O", 0.8259, 0.6624, 0.6965], ["O", 0.8255, 0.7507, 0.8648], ["Si", 0.6742, 0.0356, 0.8785], ["O", 0.1453, 0.3786, 0.699], ["Ho", 0.4823, 0.665, 0.9257], ["Ho", 0.1754, 0.0185, 0.9366], ["O", 0.9588, 0.4905, 0.6999], ["O", 0.879, 0.4847, 0.8284], ["Ho", 0.9914, 0.6691, 0.6664], ["Si", 0.8714, 0.9121, 0.8516], ["Ho", 0.6737, 0.7071, 0.7895], ["Si", 0.9902, 0.3308, 0.9511], ["Si", 0.8603, 0.7356, 0.9004], ["O", 0.3347, 0.6744, 0.6386], ["Ho", 0.4968, 0.1833, 0.8687], ["Ho", 0.5419, 0.8329, 0.7363], ["Ho", 0.7001, 0.3699, 0.7981], ["O", 0.361, 0.8473, 0.7636], ["Si", 0.4422, 0.526, 0.7303], ["O", 0.1673, 0.8592, 0.6367], ["Ho", 0.3172, 0.5133, 0.6663], ["O", 0.1404, 0.5624, 0.879], ["O", 0.6214, 0.9863, 0.913], ["O", 0.4668, 0.4768, 0.6976], ["O", 0.2518, 0.1497, 0.6833], ["O", 0.8368, 0.8865, 0.8169], ["O", 0.3342, 0.1805, 0.9642], ["O", 0.0372, 0.0058, 0.7381], ["O", 0.5145, 0.5211, 0.9614], ["O", 0.0014, 0.4814, 0.9667], ["O", 0.3204, 0.4745, 0.902], ["Ho", 0.8022, 0.1651, 0.7449], ["O", 0.6682, 0.3227, 0.9647], ["O", 0.6582, 0.3357, 0.6395], ["O", 0.1588, 0.3443, 0.6389], ["O", 0.9018, 0.6049, 0.906], ["O", 0.6776, 0.844, 0.638], ["O", 0.7487, 0.9513, 0.7639], ["O", 0.8639, 0.3861, 0.7621], ["O", 0.791, 0.5917, 0.7786], ["O", 0.1851, 0.5693, 0.7852], ["O", 0.5357, 0.5075, 0.8155], ["Si", 0.4652, 0.9627, 0.9259], ["O", 0.7882, 0.9875, 0.8673], ["Ho", 0.1249, 0.6422, 0.931], ["Ho", 0.6778, 0.6869, 0.6689], ["O", 0.9993, 0.5048, 0.638], ["O", 0.3214, 0.244, 0.8632], ["O", 0.0434, 0.667, 0.7466], ["O", 0.5056, 0.1971, 0.8213], ["O", 0.0029, 0.881, 0.908], ["Ho", 0.5195, 0.5182, 0.8633], ["Ho", 0.6728, 0.4759, 0.936], ["Ho", 0.0155, 0.6639, 0.7935], ["O", 0.3255, 0.1404, 0.6362], ["O", 0.6994, 0.6785, 0.9146], ["O", 0.8312, 0.6424, 0.9642], ["O", 0.0336, 0.2486, 0.7567], ["O", 0.5948, 0.6421, 0.7448], ["Ho", 0.3636, 0.7517, 0.8616], ["O", 0.1639, 0.8283, 0.9614], ["O", 0.9959, 0.3836, 0.9182], ["O", 0.5913, 0.8022, 0.6933], ["Si", 0.514, 0.1501, 0.7331], ["Si", 0.1781, 0.0095, 0.6574], ["Si", 0.1613, 0.1913, 0.8501], ["O", 0.4023, 0.0594, 0.9119], ["O", 0.4891, 0.9776, 0.9614], ["O", 0.5009, 0.0078, 0.6385], ["O", 0.5257, 0.7152, 0.8773]]}, "definitions": "The barrier for holes is the channel's valence edge less the insulator's, and that for electrons is the insulator's conduction edge less the channel's. By our own rule, the glass's valence edge passes over one filled level for every 20 anions, which in oxides usually puts it 0.2 to 0.7 eV under the highest, and with nitrogen can put it further. Its conduction edge passes over up to as many empty levels that are spread over fewer than ten atoms.", "run_times": ["r²SCAN and HSE06 on the channel's crystal in our DFT code (8 atoms): 8 s on 16 vCPUs (Intel Xeon).", "melt, quench and vibrations of the glass with PET-MAD, 6 runs (106 atoms): 1,112 to 1,254 s each on 4 vCPUs (Intel Xeon).", "r²SCAN relaxation of the glass in our DFT code, 6 runs (106 atoms): 149 to 570 s each on 16 vCPUs (Intel Xeon).", "levels of the glass in our DFT code, once with HSE06 and twice with dielectric-dependent PBE0, 6 runs (106 atoms): 219 to 555 s each on 16 vCPUs (AMD EPYC, Intel Xeon).", "melt and quench of the insulator on the channel with PET-MAD, 10 runs (278 atoms): 592 to 1,473 s each on 16 vCPUs (AMD EPYC, Intel Xeon).", "r²SCAN relaxation of the stack in our DFT code, 10 runs (374 atoms): 213 to 825 s each on 16 vCPUs (AMD EPYC, Intel Xeon)."]}